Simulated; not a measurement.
{"formula": "MgCrB14", "space_group": "Imma", "property": "magnetic ground state among collinear orders", "method": {"name": "r²SCAN", "program": "dft", "known_error": "On metals of V to Ni other than oxides and halides in our tests, it told rightly whether a magnet has a net moment or is an antiferromagnet in 82 of 96, made strong magnets' net moments 14% too large on average, and gave moments to 13 of 22 that have no magnetic order. Its competing phases and elements may have used any of our builds. Put on one zero, their energies agreed within 0.13 meV per atom in nine of ten, but about one magnetic run in fifty ended in another state."}, "notes": ["The moments are spins alone, and a site's is that within a sphere whose radius is about 0.4 of its atom's shortest bond.", "r²SCAN puts the magnetic metals Cr, Fe and Co too low in energy beside many of their compounds, so one that has been made can seem unstable, most of all where that element is among its competing phases.", "Plain r²SCAN's moments in the antiferromagnetic metals that we tested were about right where the measured ones are large, but 1 to 2 μB too high where those are about 2 μB or less. Plain r²SCAN also gives moments, small or large, to many metals that have no magnetic order."], "caution": "Some of these results are doubtful; see the notes after them.", "values": {"magnetic_order": "antiferromagnetic", "kind_of_order_is_decided_in_this_method": true, "net_moment_μB_per_formula_unit": 0.0, "site_moments_μB": {"Cr": [2.47, -2.47]}, "list_of_orders": [{"order": "the ground state's order (spins opposed in all of the Cr–Cr pairs at 2.97 Å and all at 6.56 Å)", "energy_meV_per_magnetic_atom": -147}, {"order": "spins opposed in all of the Cr–Cr pairs at 2.97 Å and half at 6.56 Å", "energy_meV_per_magnetic_atom": -119}, {"order": "spins opposed in all of the Cr–Cr pairs at 2.97 Å and none at 6.56 Å", "energy_meV_per_magnetic_atom": -82}, {"order": "spins opposed in half of the Cr–Cr pairs at 2.97 Å and half at 6.56 Å", "energy_meV_per_magnetic_atom": -75}, {"order": "parallel spins", "energy_meV_per_magnetic_atom": 0}]}, "structure": {"cell": {"a": 5.898, "b": 10.325, "c": 8.129}, "sites": [["Mg", "4e", 0, 0.25, 0.6504], ["Cr", "4c", 0.25, 0.25, 0.25], ["B", "8h", 0, 0.0883, 0.1722], ["B", "8h", 0, 0.1476, 0.3887], ["B", "8h", 0, 0.1668, 0.9681], ["B", "16j", 0.1578, 0.0619, 0.8359], ["B", "16j", 0.247, 0.0809, 0.0448]], "relaxed_in": "r²SCAN", "starting_structure": "a calculated one from the Alexandria database"}, "ground_state": {"method": "r²SCAN", "program": "dft", "energy_above_hull_meV_per_atom": 68}, "notes_on_the_results": {"notes": ["By their coarse meshes of k-points, the list's energies can be several meV off.", "Spins are opposed in all of the Cr–Cr pairs at 2.95 Å. The spins form alternating (110) layers, 2.6 Å apart.", "This is the lowest state found from eight collinear starts. The list's distances and energies, per Cr, are from rougher runs with fewer k-points, on the structure relaxed from parallel spins. With the two compared states relaxed and with the full k-points, this state lies 174 meV per Cr below parallel spins. The list leaves out further states, from −22 up."]}}